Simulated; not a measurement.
{"film": "amorphous In–Ga–Zn oxide (In:Ga:Zn = 1:2:1)", "defect": "one added H", "method": "Plane-wave PAW DFT in VASP 6.6.1, with the potentials In_d, Ga_d_GW, Zn, O and H, at 450 eV, in a periodic amorphous cell of about 72 metal atoms, made self-consistent at the one k-point (¼, ¼, ¼). Each run begins with a rough one in PBEsol, which in a charged cell gives a BRMIX warning, as it starts from neutral atoms. Every run is a single point at a structure that r²SCAN relaxed in our DFT code, in a cell that a learned potential had quenched. A defect's structure is a minimum from a search about one site. It needn't be the lowest there, nor its charge the stable one. The cell has one defect for about 100 O, and a uniform background cancels any charge. Its O are matched to the perfect film's by the least movement, which also names any vacant site, and a distance from the defect is from the nearest of that site and its H. r²SCAN and LAK are meta-GGAs, and HSE06 is a screened hybrid. A quadrupole coupling, as NMR sees it, is C_Q = eQV_zz/h, where V_zz is the largest principal value in size of the electric field gradient at the nucleus, with the atoms at rest and no spin. η is that tensor's asymmetry, from 0 to 1, and near 1 the sign of C_Q means little. Q is 2.85783 for ²H, −25.58 for ¹⁷O, 772 for ¹¹⁵In, 107 for ⁷¹Ga and 122 for ⁶⁷Zn, in mb (Pyykkö, Mol. Phys. 116, 1328, 2018), the last good to 8%. The cores are frozen, so their polarisation is left out. The atoms described are any H, any hydroxyl's O, the nearest metal to any H on metal and, where electrons are trapped, the nearby metal or pair of metals whose spheres gain most s electrons in r²SCAN. Beside an H, those must also match the metals that hold the electrons in our DFT code. If that leaves no O or no metal, the most changed one is added, which is that within 4 Å whose 1s level the defect moves most, up or down. In, Ga and Zn count as bonded to O within 2.65, 2.35 and 2.5 Å, and to H within 2.45, 2.2 and 2.25, and H to O within 1.3.", "film's_making": "The film is modelled by 8 cubic, periodic and stoichiometric cells of 171 atoms, with no surface and no hydrogen of their own. A learned potential cooled each from a melt, at 10 K/ps from 1,900 to 700 K, at no pressure. r²SCAN relaxed the cells to zero pressure, though a cube keeps a shear stress of about 1 GPa, and aged them: it put a vacancy (neutral, and +2) or a proton at each O, or a hydride beside each metal atom, relaxed, undid that and relaxed again, and kept any form that was over 0.04 eV lower with no O–O or metal–metal bond. A wider search can still find lower ones. A sputtered or ALD film isn't made so, and its structure may differ.", "known_errors": "Against PySCF's r²SCAN with all electrons in 11 small molecules, the gradients at In, Ga and Zn were on average 10 to 12% too small with the usual potentials, and 2 to 4% with semicore ones, which free the next s and p shells. With either they were about 4% too small at O, and 3% too large at H. In four cells of amorphous InGaZnO₄, semicore potentials raised In's by 10%, Ga's by 9% and Zn's by 4%. No value here is corrected for that. In five defects' cells with the usual potentials, a cutoff of 600 eV or four k-points moved an element's in r²SCAN by under 1% on average. No larger cell was tried, and no second code has repeated a film.", "lab_check": "Against seven measured couplings of Zn, Ga and O in crystalline oxides and hydroxides, r²SCAN's median miss was 20%, which misses our bar of 15%, LAK's 20% and HSE06's 18%. r²SCAN's were 20 to 26% too small at three Ga, 43% at the one Zn, and up to 17% too large at three O. With semicore potentials, which we tried afterwards, its median miss was 18%. We found none at In or H, or in a film.", "series": "Quadrupole couplings: added H atoms in amorphous In–Ga–Zn oxide (In:Ga:Zn = 1:2:1)", "cell": {"name": "cell 4, site 84", "atoms_with_no_defect": "In18 Ga36 Zn18 O99", "side_Å": 12.97, "film's_density_g/cm³": 5.66}, "charge": "−1", "hydrogen_is": "a hydroxyl", "atoms_within_4_Å_of_the_defect_or_described_below,_by_their_numbers_in_this_cell,_xyz_in_Å": "H 171: 0.00 0.00 0.00; O 103: -0.78 0.38 0.44; O 149: 0.39 -2.03 1.09; Ga 32: -0.57 -0.73 2.15; Zn 64: -2.07 -0.12 -1.10; O 137: -0.98 -1.65 -1.64; In 1: 0.02 2.44 0.99; O 112: 1.51 1.20 1.87; O 84: 1.23 0.07 -2.43; O 101: 1.05 2.39 -0.90; Ga 35: 0.78 -1.74 -2.11; Ga 34: 0.19 1.69 -2.46; Ga 20: 2.16 -2.23 0.67; O 168: -1.58 1.06 -2.57; O 142: -0.87 0.91 3.10; O 99: 2.18 -2.34 -1.14; O 135: -1.88 -2.02 2.37; Ga 48: 3.26 0.96 1.41; O 118: 3.32 -0.95 1.35; O 82: -3.80 -0.64 -0.51; O 164: -1.72 3.45 0.61; In 13: 0.88 -1.78 4.09", "about_this_form": ["In r²SCAN this form's highest filled level lies over the conduction edge or within 0.3 eV of it, so in a larger cell the band may take its electrons.", "Its H is bonded as at charge +1, and metals nearby trap the two further electrons. Except in Ga-rich films with no In, such forms nearly always lie over their site's form at +1 in HSE06, even with the Fermi level at the conduction edge."], "nuclei": [{"nucleus": "²H of atom 171", "is": "a hydroxyl's H", "neighbours_(and_how_many_O_each_metal_has)": "nearest O at 0.970 and 2.34 Å; its O has Ga at 2.05 Å (4 O), Zn at 2.07 Å (4 O), In at 2.28 Å (5 O)", "C_Q_MHz": {"r²SCAN": 0.289, "LAK": 0.289, "HSE06": 0.291}, "η": {"r²SCAN": 0.04, "LAK": 0.04, "HSE06": 0.04}}, {"nucleus": "¹⁷O of atom 103", "is": "a hydroxyl's O", "neighbours_(and_how_many_O_each_metal_has)": "Ga at 2.05 Å (4 O), Zn at 2.07 Å (4 O), In at 2.28 Å (5 O); H at 0.970 Å", "from_the_defect_Å": 0.97, "in_the_perfect_film": "Ga at 1.79 Å (4 O), Zn at 1.95 Å (4 O), In at 2.15 Å (5 O)", "moved_from_there_Å": 0.4, "in_the_perfect_film_in_r²SCAN": {"C_Q_MHz": 5.58, "η": 0.61}, "C_Q_MHz": {"r²SCAN": -5.92, "LAK": -6.33, "HSE06": -5.86}, "η": {"r²SCAN": 0.28, "LAK": 0.25, "HSE06": 0.26}}, {"nucleus": "¹¹⁵In of atom 13", "is": "a metal with a share of the trapped electrons", "neighbours": "O at 2.17, 2.22, 2.35 and 2.37 Å; nearest metal Ga at 2.65 Å", "from_the_defect_Å": 4.55, "in_the_perfect_film": "O at 2.15, 2.15, 2.17, 2.18 and 2.18 Å; nearest metal Zn at 2.90 Å", "moved_from_there_Å": 0.2, "s_electrons_gained_in_r²SCAN": 0.27, "in_the_perfect_film_in_r²SCAN": {"C_Q_MHz": 236, "η": 0.01}, "C_Q_MHz": {"r²SCAN": -371, "LAK": -391, "HSE06": -400}, "η": {"r²SCAN": 0.26, "LAK": 0.24, "HSE06": 0.26}}], "other_atoms_within_4_Å": {"columns": "the atom (and its neighbours), its distance from the defect in Å, C_Q in MHz in the perfect film in r²SCAN, the same here in r²SCAN, LAK and HSE06, and η here in r²SCAN", "rows": ["O 149 (InGa2, was In2Ga2) 2.34 2.99 4.93 4.66 5.25 0.18", "Ga 32 (4 O) 2.34 -27.9 -16.2 -15.8 -16.8 0.35", "Zn 64 (4 O) 2.35 10.4 -18.2 -18.4 -19.2 0.89", "O 137 (Ga2Zn) 2.52 5.15 5.73 5.32 5.94 0.41", "In 1 (5 O) 2.64 -233 322 318 339 0.72", "O 112 (InGa2) 2.69 4.83 4.13 3.90 4.33 0.73", "O 84 (Ga3) 2.72 6.20 5.92 5.53 6.13 0.26", "O 101 (InGa2) 2.76 6.53 6.58 6.18 6.80 0.08", "Ga 35 (4 O) 2.84 -12.5 -18.0 -18.0 -18.9 0.46", "Ga 34 (5 O, was 4 O) 2.99 -11.9 -10.3 -10.4 -10.9 0.92", "Ga 20 (4 O) 3.17 -19.7 14.5 14.5 15.2 0.40", "O 168 (Ga2Zn) 3.20 5.41 5.61 5.26 5.77 0.33", "O 142 (Ga2Zn) 3.35 4.65 4.22 3.97 4.40 0.09", "O 99 (Ga2) 3.40 -6.06 -5.58 -5.28 -5.80 0.74", "O 135 (InGa2) 3.64 3.31 3.78 3.53 4.06 0.85", "Ga 48 (4 O, was 5 O) 3.68 21.5 15.6 15.8 16.0 0.37", "O 118 (Ga2Zn, was InGa2Zn) 3.71 -3.46 -3.94 -3.72 -4.12 0.75", "O 82 (GaZn2) 3.89 5.01 5.32 4.91 5.49 0.65", "O 164 (In2Ga) 3.90 5.19 5.03 4.47 5.35 0.63"]}, "run_times": ["r²SCAN ground state, with core levels and field gradients, in VASP, 2 runs (171 to 172 atoms): 936 to 1,137 s each on 16 vCPUs (AMD EPYC).", "LAK ground state, with core levels and field gradients, in VASP (172 atoms): 1,169 s on 16 vCPUs (AMD EPYC).", "HSE06 ground state, with core levels and field gradients, in VASP (172 atoms): 4,745 s on 16 vCPUs (AMD EPYC)."]}